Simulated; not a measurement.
{"formula": "Fe2B", "space_group": "I4/mcm", "property": "dilute substitutional solute", "of": {"solute": "Co"}, "method": {"name": "r²SCAN supercell, relaxed in a fixed cell and corrected for its strain", "program": "dft", "known_error": "In pure non-magnetic metals, plain r²SCAN missed 22 measured heats of solution by 0.13 eV on average and up to 0.5, 32 changes of volume by 0.6 Å³ and up to 3.8, with transition metals' the worst, and 18 bindings with a vacancy by 0.07 eV and up to 0.2, and all three heats at saturation were 0.3 to 0.7 eV too high; no compound was checked; no magnet was checked in this functional."}, "notes": ["Those differ slightly, which adds to the error of any difference between the runs, and can by itself fail a check.", "One atom of Co took the place of one of Fe or B in a ferromagnetic supercell of 96 atoms that repeats every 10.2 Å, and the atoms were relaxed in the fixed cell. Each of two unlike sites was calculated.", "No site between the atoms was calculated. Each relaxation kept its starting symmetry, so a lower form with less would have been missed. Zero-point motion and the entropy of vibrations are left out.", "The remaining notes are on the crystal's structure and ground state.", "r²SCAN can give a metal moments that are too large, or that the real one lacks, and can choose the wrong order."], "caution": "The crystal's structure or ground state is in some doubt; see the notes after the results.", "values": {"replaces": "Fe", "heat_of_solution_from_its_element_eV": -0.14, "chemical_potential_of_the_replaced_atom_for_that_heat_from_its_element_eV": -0.19, "heat_of_solution_at_saturation_eV": 0.11, "change_of_volume_Å3_per_solute_atom": -1.2, "solute_moment_μB": 1.6}, "structure": {"cell": {"a": 5.09, "c": 4.238}, "sites": [["Fe", "8h", 0.1675, 0.6675, 0], ["B", "4a", 0, 0, 0.25]], "relaxed_in": "r²SCAN", "starting_structure": "a measured one from the Crystallography Open Database"}, "ground_state": {"method": "r²SCAN", "program": "dft", "energy_above_hull_meV_per_atom": 0, "magnetic_order": "ferromagnetic"}, "notes_on_the_results": {"notes": ["Its heat of solution on Fe is −0.14 eV, counted from ferromagnetic fcc Co (space group Fm-3m, lower in r²SCAN than its usual form), so dissolving it gives off heat. That is for the growth of the host that favours the solute most, with a chemical potential, counted from the element at 0 K, of −0.19 eV for Fe, in equilibrium with solid Fe₃B₂ from OQMD. It would be 1.20 eV on B, in the growth that favours each. At saturation the heat on Fe is 0.11 eV, with chemical potentials, counted from the elements at 0 K, of −0.25 eV for Co and −0.19 eV for Fe, in equilibrium with solid Fe₃B₂ from OQMD and solid FeCo from the Materials Project. The higher that is, the less dissolves. r²SCAN puts the magnetic metal Co too low in energy beside many of its compounds, so a heat that is counted from it may be some tenths of an eV too high, above all where the solute loses its moment.", "Relaxing moves the nearest atoms: 4 B by 0.01 Å inwards on average; 3 Fe by 0.01 Å inwards on average. By the cell's stress and the host's bulk modulus, each atom of Co would shrink the crystal by 1.2 Å³, or 13% of a mean atom's volume. The Co has a moment of 1.56 μB, along the host's. It changes the crystal's net moment by −0.89 μB.", "The remaining notes are on the crystal's structure and ground state.", "Learned potentials relaxed some other structures of this formula and put them higher, and DFT didn't calculate them, so one may still be lower."]}, "run_times": {"this_property": ["Choice of a supercell: 2 s on 16 vCPUs (Intel Xeon).", "r²SCAN single point, 7 runs (spin-polarised): from 48 s (6 atoms, 3,200 k-points) to 12 min (96 atoms, 200 k-points) on 16 vCPUs, summing to 23 min.", "r²SCAN relaxation in a fixed cell, 4 runs (96 atoms, 16 k-points, spin-polarised): from 95 s to 2.1 min (both of those: 4 steps) on 16 vCPUs (AMD EPYC), summing to 7.8 min.", "r²SCAN single point, 2 runs (96 atoms, 16 k-points, spin-polarised): 5.5 to 9.8 min each on 16 vCPUs (AMD EPYC).", "Together these used 12 vCPU-hours.", "Its runs, timed or not, include those on the perfect crystal, but not any shared ones behind its elements' energies and its competing phases."]}}